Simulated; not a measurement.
{"film": "amorphous Ga₂O₃", "defect": "one added H", "method": "Plane-wave PAW DFT in VASP 6.6.1, with the potentials In_d, Ga_d_GW, Zn, O and H, at 450 eV, in a periodic amorphous cell of about 72 metal atoms, made self-consistent at the one k-point (¼, ¼, ¼). Each run begins with a rough one in PBEsol, which in a charged cell gives a BRMIX warning, as it starts from neutral atoms. Every run is a single point at a structure that r²SCAN relaxed in our DFT code, in a cell that a learned potential had quenched. A defect's structure is a minimum from a search about one site. It needn't be the lowest there, nor its charge the stable one. The cell has one defect for about 100 O, and a uniform background cancels any charge. Its O are matched to the perfect film's by the least movement, which also names any vacant site, and a distance from the defect is from the nearest of that site and its H. r²SCAN and LAK are meta-GGAs, and HSE06 is a screened hybrid. A shift is a core electron's binding energy, as XPS sees it, less its element's mean in the perfect cell. An initial-state shift has no hole, and is that of the depth of r²SCAN's 1s level, for the metals too. A shift with the hole comes from the cost in total energy of taking an electron from one atom's O 1s, In 3d, Ga 2p or Zn 2p shell and out of the cell, while the valence electrons relax, without spin, and the atoms and the other core electrons are held. That cost less the 1s level's depth is set against its mean over eight O, or two atoms of that metal, drawn at random from the perfect cell, and the difference is added to the initial-state shift. A defect's cell is aligned with the perfect one on the levels of the half of the atoms that lie furthest from the defect. The atoms described are any hydroxyl's O, the nearest metal to any H on metal and, where electrons are trapped, the nearby metal or pair of metals whose spheres gain most s electrons in r²SCAN. Beside an H, those must also match the metals that hold the electrons in our DFT code. If that leaves no O or no metal, the most changed one is added, which is that within 4 Å whose 1s level the defect moves most, up or down. In, Ga and Zn count as bonded to O within 2.65, 2.35 and 2.5 Å, and to H within 2.45, 2.2 and 2.25, and H to O within 1.3.", "film's_making": "The film is modelled by 8 cubic, periodic and stoichiometric cells of 180 atoms, with no surface and no hydrogen of their own. A learned potential cooled each from a melt, at 10 K/ps from 1,900 to 700 K, at no pressure. r²SCAN relaxed the cells to zero pressure, though a cube keeps a shear stress of about 1 GPa, and aged them: it put a vacancy (neutral, and +2) or a proton at each O, or a hydride beside each metal atom, relaxed, undid that and relaxed again, and kept any form that was over 0.04 eV lower with no O–O or metal–metal bond. A wider search can still find lower ones. A sputtered or ALD film isn't made so, and its structure may differ.", "known_errors": "An initial-state shift can have the wrong sign beside a defect: in our first 450 or so defects, r²SCAN's hole added 0.4 to 1.0 eV at a hydroxyl, and took 0.3 to 1.0 eV from a metal with trapped electrons, 0.2 ± 0.1 from a hydride's metal and 0.1 ± 0.2 from an O beside a vacancy. Beside a charged defect that was alone, with no free carriers, the shifts would be roughly 0.2 eV higher for each positive charge and lower for each negative one, which can be 100% of them, and that isn't added. The few drawn atoms leave the zero of the shifts with a hole unsure by about 0.04 eV, or 8% of a shift of 0.5 eV. In five defects' cells, a cutoff of 600 eV or four k-points moved r²SCAN's shifts by at most 0.01 eV, or 2% of their mean size. Between gases, such shifts were within about 5% of those of PySCF with all electrons, though each metal had only two or three gases. No larger cell was tried, and no second code has repeated a film.", "lab_check": "Against hydroxyls' measured O 1s shifts in eight crystalline hydroxides and oxyhydroxides, r²SCAN's were 14% (0.16 eV) off on average, mostly too small, which passes our bar of 25%. LAK's and HSE06's were 12% off. In amorphous InGaZnO₄, ZnGa₂O₄ and ZnAl₂O₄, seven separations of O 1s from a metal's line, less the same in that metal's own oxide, were 92% (0.23 eV) off in r²SCAN, which misses that bar, though the sources themselves scatter by 0.1 to 0.3 eV. The shifts of metal–metal bonds in GaSe and InSe had the right sign and were 33% too small, but are too few for a test. No shift at a vacancy or a hydride was checked.", "series": "XPS shifts: added H atoms in amorphous Ga₂O₃", "cell": {"name": "cell 2, site 148, from a later search", "atoms_with_no_defect": "Ga72 O108", "side_Å": 12.88, "film's_density_g/cm³": 5.26}, "charge": "−1", "hydrogen_is": "H on metal", "atoms_within_4_Å_of_the_defect_or_described_below,_by_their_numbers_in_this_cell,_xyz_in_Å": "H 180: 0.00 0.00 0.00; Ga 23: 1.34 0.77 -0.13; O 147: -2.00 0.41 -1.03; O 143: 0.45 1.54 1.87; O 93: 2.33 -0.95 0.52; O 75: 1.80 0.02 -1.87; O 110: 0.11 2.73 -0.46; Ga 31: -1.68 2.18 -0.74; Ga 35: -1.36 1.08 2.32; Ga 22: -1.58 -1.06 -2.27; O 86: -2.37 -0.33 1.83; Ga 8: -3.08 -0.69 0.15; Ga 14: 1.62 -2.74 0.84; O 144: -0.16 -3.14 0.99; O 175: -0.31 -2.51 -2.12; O 127: -2.41 -2.12 -0.87; O 83: -1.90 2.56 1.40; Ga 6: 2.72 -1.58 -1.54; O 88: 2.84 2.09 -0.19; O 134: -0.89 0.24 -3.52; Ga 43: 0.29 3.39 1.45; O 148: 1.44 -0.94 3.31; Ga 19: 1.21 0.91 3.47; Ga 41: -1.09 -3.61 -0.71; Ga 20: 3.06 -0.89 2.30", "about_this_form": ["This form came from a search for H on metal, which usually isn't the lowest at this charge: in r²SCAN a hydroxyl beside a metal–metal bond is often lower."], "atoms": [{"line": "O 1s of atom 143", "is": "the most changed O within 4 Å", "neighbours_(and_how_many_O_each_metal_has)": "Ga at 1.88 Å (5 O), Ga at 1.91 Å (6 O), Ga at 1.93 Å (4 O), Ga at 2.32 Å (5 O)", "from_the_defect_Å": 2.46, "in_the_perfect_film": "Ga at 1.94 Å (5 O), Ga at 1.97 Å (4 O), Ga at 2.03 Å (6 O), Ga at 2.06 Å (5 O)", "moved_from_there_Å": 0.26, "initial-state_shift_in_r²SCAN_eV": 0.11, "of_which_the_change_from_the_perfect_film_eV": -0.7, "shift_with_the_hole_eV": {"r²SCAN": 0.05, "LAK": 0.02, "HSE06": 0.04}}, {"line": "Ga 2p of atom 23", "is": "the nearest metal to an H on metal", "neighbours": "O at 1.95, 2.00, 2.09, 2.32 and 2.34 Å; H at 1.55 Å; nearest metal Ga at 3.07 Å", "from_the_defect_Å": 1.55, "in_the_perfect_film": "O at 1.92, 1.93, 2.03, 2.03 and 2.06 Å; nearest metal Ga at 3.06 Å", "moved_from_there_Å": 0.25, "initial-state_shift_in_r²SCAN_eV": 0.1, "of_which_the_change_from_the_perfect_film_eV": -0.82, "shift_with_the_hole_eV": {"r²SCAN": -0.11, "LAK": -0.05, "HSE06": -0.11}}], "other_atoms_within_4_Å": {"columns": "the atom (and its neighbours), its distance from the defect in Å, its initial-state shift in r²SCAN, and the change in that from the perfect film, in eV", "rows": ["O 147 (Ga3) 2.29 -0.37 -0.37", "O 93 (Ga4) 2.57 0.23 -0.38", "O 75 (Ga3) 2.60 -0.02 -0.56", "O 110 (Ga4) 2.77 -0.17 -0.48", "Ga 31 (5 O) 2.85 -0.09 -0.32", "Ga 35 (4 O) 2.90 0.14 -0.23", "Ga 22 (5 O) 2.96 -0.07 -0.10", "O 86 (Ga3) 3.01 0.27 -0.11", "Ga 8 (5 O) 3.16 -0.53 -0.10", "Ga 14 (4 O) 3.29 0.38 -0.14", "O 144 (Ga3) 3.30 0.79 -0.07", "O 175 (Ga3) 3.30 0.18 -0.11", "O 127 (Ga4) 3.33 -0.59 -0.09", "O 83 (Ga4) 3.48 0.25 -0.29", "Ga 6 (5 O) 3.50 0.14 -0.28", "O 88 (Ga3) 3.53 0.34 -0.13", "O 134 (Ga3) 3.64 -0.06 -0.04", "Ga 43 (6 O) 3.70 -0.03 -0.34", "O 148 (Ga3) 3.73 0.09 -0.03", "Ga 19 (5 O) 3.79 -0.16 -0.24", "Ga 41 (5 O) 3.83 0.09 -0.07", "Ga 20 (5 O) 3.93 0.03 -0.16"]}, "initial-state_shifts_in_r²SCAN_of_the_cell's_108_O": {"mean_change_from_the_perfect_film_of_the_13_within_4_Å_eV": -0.26, "greatest_eV": {"here": 0.79, "at_the_same_sites_in_the_perfect_film": 0.86}, "number_over_+0.8_eV": {"here": 0, "at_the_same_sites_in_the_perfect_film": 2}}, "rough_addition_to_the_shifts_beside_the_defect_if_it_were_alone,_with_no_background_or_free_carriers,_as_a_point_charge_in_the_film's_calculated_static_permittivity_eV": -0.23, "mean_seconds_for_one_hole_on_16_vCPUs,_with_the_last_two_starting_from_r²SCAN's_orbitals": {"the start in PBEsol": 399, "r²SCAN": 378, "LAK": 342, "HSE06": 2756}, "run_times": ["r²SCAN ground state, with core levels and field gradients, in VASP, 2 runs (180 to 181 atoms): 594 to 804 s each on 16 vCPUs (AMD EPYC).", "single points with a core hole in r²SCAN, then LAK, then HSE06, in VASP, 2 runs (181 atoms): 3,840 to 3,913 s each on 16 vCPUs (AMD EPYC, Intel Xeon).", "LAK ground state, with core levels and field gradients, in VASP (181 atoms): 728 s on 16 vCPUs (Intel Xeon).", "HSE06 ground state, with core levels and field gradients, in VASP (181 atoms): 3,051 s on 16 vCPUs (AMD EPYC)."]}